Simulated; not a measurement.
{"formula": "Cr2Se2ICl", "space_group": "Pmm2", "property": "effective masses", "method": {"name": "r²SCAN+rVV10 without spin–orbit coupling or phonons, as the bare bands' conductivity masses, averaged over each edge's carriers at 300 K", "program": "The DFT code and BoltzTraP2 26.3.1", "known_error": "We have no test on magnets, whose masses depend strongly on the functional."}, "notes": ["The layers lie in the ab plane.", "A carrier's mass is the harmonic mean over directions.", "The distance to the next band is the least at one k-point, among the states within 0.1 eV of the edge.", "A density-of-states mass is that of one band with both spins which would hold as many carriers.", "Spin–orbit coupling on its heavy atoms can change the masses markedly.", "The moments are held in their order, which a real crystal may have lost at 300 K. Another order, even of nearly the same energy, can halve or double a heavy mass.", "Coordinates of k are in the reciprocal axes of the conventional cell.", "The remaining notes are on the crystal's structure and ground state.", "Without a U, the gap in r²SCAN+rVV10 of a compound with moments on an open d shell can be several times too narrow.", "With spin–orbit coupling a gap in r²SCAN+rVV10 is usually too narrow, so it needn't be nearer the real one than the gap without.", "r²SCAN+rVV10 can choose the wrong magnetic order, or give one to a crystal that really has none."], "caution": "Some of these results are doubtful; see the notes after them.", "structure": {"cell": {"a": 3.648, "b": 5.02, "c": 7.973}, "sites": [["Cr", "1a", 0, 0, 0], ["Cr", "1d", 0.5, 0.5, 0.2675], ["Se", "1b", 0, 0.5, 0.0507], ["Se", "1c", 0.5, 0, 0.2179], ["I", "1b", 0, 0.5, 0.5151], ["Cl", "1c", 0.5, 0, 0.8035]], "relaxed_in": "r²SCAN+rVV10", "starting_structure": "a calculated one, made by putting other elements into a structure from the Materials Project or the Crystallography Open Database and relaxing it with the learned potential PET-OMat"}, "values": {"electron_mass_mₑ": 0.6, "electron_masses_by_direction_mₑ": {"along b": 0.21, "along a": 8.9, "along c": 15}, "electron_mass_within_layers_mₑ": 0.41, "electron_density_of_states_mass_mₑ": 2.4, "effective_density_of_conduction_states_at_300_K_per_cm3": 9.4e+19, "conduction_bottom_at": "zone-boundary point k = (0, 0, 0.5)", "distance_to_the_next_conduction_band_of_its_spin_eV": 0.02, "distance_to_the_conduction_bottom_of_the_other_spin_eV": 1.42, "hole_mass_mₑ": 0.47, "hole_masses_by_direction_mₑ": {"along a": 0.26, "along b": 0.41, "along c": 5.6}, "hole_mass_within_layers_mₑ": 0.32, "hole_density_of_states_mass_mₑ": 0.68, "effective_density_of_valence_states_at_300_K_per_cm3": 1.4e+19, "valence_top_at": "Γ", "distance_to_the_next_valence_band_of_its_spin_eV": 0.0, "distance_to_the_valence_top_of_the_other_spin_eV": 0.06}, "ground_state": {"method": "r²SCAN+rVV10", "program": "dft", "energy_above_hull_meV_per_atom": 23, "magnetic_order": "ferromagnetic", "kind_of_order_is_decided_in_this_method": false}, "notes_on_the_results": {"notes": ["HSE06 puts the conduction bottom at zone-boundary point k = (0.5, 0, 0), so the electrons' masses may differ from these.", "The gap of these bands, 0.41 eV, is well under HSE06's, 0.93, but HSE06 can overstate the gaps of such compounds, so either may be the nearer.", "The real crystal may be a metal, without these band edges.", "The remaining notes are on the crystal's structure and ground state.", "The magnetic order is undecided, since the lowest states are too close to rank with confidence."]}, "run_times": {"this_property": ["r²SCAN+rVV10 single point with band energies, 6 runs (6 atoms, 280 k-points, spin-polarised): from 23 s (bands at 75 k-points) to 36 s (bands at 320 k-points) on 16 vCPUs (Intel Xeon), summing to 2.7 min.", "r²SCAN+rVV10 single point with band energies (6 atoms, 280 k-points, bands at 1 k-point, spin-polarised): 28 s on 4 vCPUs (Intel Xeon).", "BoltzTraP2, band interpolation and Boltzmann transport (6 atoms, 7 bands, 798 irreducible k-points): 32 s on 4 vCPUs (Intel Xeon).", "Together these used 47 vCPU-minutes."]}}